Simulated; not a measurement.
{"formula": "CsAgCl2", "space_group": "P4/nmm", "property": "Seebeck coefficient against doping and temperature", "of": {"carriers": "holes"}, "method": {"name": "Boltzmann equation at a constant relaxation time, on r²SCAN's bands with spin–orbit coupling and without rVV10", "program": "The DFT code and BoltzTraP2 26.3.1", "known_error": "In our only tests with gaps over 1 eV in r²SCAN, on three oxides and TiCoSb, whose gaps reach 2.2 eV, it fell short of all 14 measured coefficients, typically by a third. Our checks add no k-points between the lines that a note describes, so a value can occasionally be off by several times what they show, above all where many bands cross near an edge, as in a supercell."}, "notes": ["Each mass is that of one parabolic band with as many holes and the same conductivity or Seebeck coefficient.", "While one sign of carrier conducts, the coefficient depends on how the relaxation time changes with energy, and not on its length. The second set of values has scattering in proportion to the density of states, which in doped crystals missed measurements by more, nearly always falling short, and sometimes had the wrong sign.", "Doping only moves the Fermi level in the static crystal's bands, which is crude at 10²¹ per cm³. Phonon drag and polarons are left out, and whether the crystal can be so doped or so heated isn't calculated.", "The remaining notes are on the crystal's structure and ground state.", "r²SCAN+rVV10 puts Cu's and Ag's filled d levels too high, so such a compound's gap is typically 1 to 2 eV too narrow, and can close."], "caution": "Some of these results are doubtful; see the notes after them.", "values": {"net_doping_per_cm3": [1e+18, 1e+19, 1e+20, 1e+21], "seebeck_coefficient_microvolt_per_K": {"300 K": [690, 491, 292, 99], "600 K": [746, 548, 349, 151], "900 K": [776, 578, 379, 180]}, "seebeck_coefficient_with_scattering_by_density_of_states_microvolt_per_K": {"300 K": [688, 489, 290, 97], "600 K": [740, 542, 343, 144], "900 K": [765, 567, 368, 166]}, "seebeck_coefficient_by_axis_microvolt_per_K": {"a": {"300 K": [690, 491, 292, 99], "600 K": [746, 547, 349, 151], "900 K": [776, 578, 379, 180]}, "c": {"300 K": [null, null, null, null], "600 K": [null, null, null, null], "900 K": [null, null, null, 379]}}, "conductivity_over_relaxation_time_1e18_per_ohm_m_s": {"300 K": [0.013, 0.13, 1.4, 14], "600 K": [0.013, 0.13, 1.3, 13], "900 K": [0.013, 0.13, 1.3, 12]}, "conductivity_over_relaxation_time_by_axis_1e18_per_ohm_m_s": {"a": {"300 K": [0.02, 0.2, 2.0, 20], "600 K": [0.02, 0.2, 2.0, 20], "900 K": [0.019, 0.19, 1.9, 19]}, "c": {"300 K": [null, null, null, null], "600 K": [null, null, null, null], "900 K": [null, null, null, 0.048]}}, "fermi_level_below_the_valence_band_top_eV": {"300 K": [-0.16, -0.1, -0.03, 0.06], "600 K": [-0.35, -0.23, -0.11, 0.05], "900 K": [-0.55, -0.37, -0.19, 0.02]}, "conductivity_mass_in_electron_masses": {"300 K": [2.1, 2.1, 2.1, 2.1], "600 K": [2.1, 2.1, 2.1, 2.1], "900 K": [2.2, 2.2, 2.2, 2.3]}, "seebeck_mass_in_electron_masses": {"300 K": [4.6, 4.6, 4.4, 3.6], "600 K": [3.5, 3.5, 3.5, 3.1], "900 K": [3.0, 3.0, 2.9, 2.7]}, "highest_power_factor_over_relaxation_time_1e10_W_per_m_K2_s": {"300 K": 16, "600 K": 31, "900 K": 40}, "doping_at_that_power_factor_per_cm3": {"300 K": 4e+20, "600 K": 8e+20, "900 K": 1e+21}, "seebeck_coefficient_at_that_power_factor_microvolt_per_K": {"300 K": 167, "600 K": 174, "900 K": 180}, "gap_of_these_bands_eV": 2.92}, "structure": {"origin_choice": 2, "cell": {"a": 5.001, "c": 9.742}, "sites": [["Cs", "2c", 0.25, 0.25, 0.2917], ["Ag", "2c", 0.25, 0.25, 0.8976], ["Cl", "2a", 0.75, 0.25, 0], ["Cl", "2c", 0.25, 0.25, 0.6408]], "relaxed_in": "r²SCAN+rVV10", "starting_structure": "a calculated one from the Materials Project"}, "ground_state": {"method": "r²SCAN+rVV10", "program": "dft", "energy_above_hull_meV_per_atom": 0, "magnetic_order": "none"}, "notes_on_the_results": {"notes": ["The bands have a gap of 2.92 eV, against a gap of 2.94 eV without spin–orbit coupling.", "Within 0.3 eV of their top, the valence bands have maxima at M (one valley, shared by 2 bands) and at Γ (one valley, 0.28 eV lower). Valleys with a barrier of under 15 meV between them count as one. Where two bands cross, the interpolation can make the crossing look like a valley.", "The sums count the calculated bands' states within 1.2 eV of the band edges, with BoltzTraP2's limit on the Fermi function's argument (fd._FD_XMAX) set to 60. For the second set, our script finds the mean squared velocity at each energy in bins of 0.005 meV, on up to eight randomly shifted k-meshes.", "BoltzTraP2 interpolated the bands from 303 k-points that symmetry leaves distinct, and misses further points near the edges by about 1 meV. The crystal's lattice planes lie up to 9.7 Å apart, so each k-point near a band edge was put on a line of 12 across the zone, at right angles to those planes. As a check, the sums were repeated with lines of half as many, and with a Fourier series that is smoother from one line to the next, each time with other random shifts. That changes the given tables of Seebeck coefficients and conductivities by 5% or less, with a coefficient's size taken as at least 86 μV/K and at most 500. Any that it changes by over 5%, or doesn't give, is null, as is an axis's coefficient wherever its conductivity is. So is any mass or power factor that rests on one, or itself changes by over 10%, or whose best doping isn't settled.", "The values without an axis are for grains of all orientations side by side. It can conduct under 5% as well along c as it does at best, so the coefficient there is of little use.", "The highest power factor is sought among the dopings of 10¹⁷ to 10²¹ per cm³ that give the coefficient the carriers' own sign, and leave the Fermi level within 0.5 eV of the gap. At 900 K it is still rising at one of those limits."]}, "run_times": {"this_property": ["r²SCAN single point, 2 runs (8 atoms): 7 s (75 k-points) and 9 s (192 k-points) on 4 vCPUs (AMD EPYC).", "r²SCAN single point with band energies, 2 runs (8 atoms, 75 k-points): 6 s (bands at 6 k-points) and 11 s (bands at 43 k-points) on 4 vCPUs (AMD EPYC).", "r²SCAN+SOC single point with band energies, 3 runs (8 atoms, 75 k-points): from 6 s (bands at 32 k-points) to 12 s (bands at 112 k-points) on 16 vCPUs (AMD EPYC), summing to 25 s.", "r²SCAN+SOC single point with band energies (8 atoms, 75 k-points, bands at 175 k-points): 3.0 min on 4 vCPUs (Intel Xeon).", "BoltzTraP2, band interpolation and Boltzmann transport, 3 runs (8 atoms, 8 bands): from 13 s to 17 s (both of those: 303 irreducible k-points) on 4 vCPUs (AMD EPYC), summing to 45 s.", "BoltzTraP2, band interpolation and search for valleys (8 atoms, 8 bands, 134 irreducible k-points): 2 s on 4 vCPUs (AMD EPYC).", "Together these used 24 vCPU-minutes."]}}